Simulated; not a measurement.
{"formula": "Pd6PtIn", "space_group": "C2/m", "property": "plasma frequency and Fermi velocity", "method": {"name": "r²SCAN", "program": "The DFT code and BoltzTraP2 26.3.1", "known_error": "In our tests on 28 metals, its plasma frequencies missed the measured ones by 13% in the median and were mostly too high, most of all in the magnets Fe and FeSn, at 1.7 and 2.6 times the measured."}, "notes": ["BoltzTraP2 interpolated the bands from 10918 irreducible k-points. The sums over the Fermi surface are at 300 K, without spin–orbit coupling. The plasma frequency is Drude's, unscreened. All electrons are taken to have one mean free path λ, which isn't calculated. Correlations that make electrons heavier are left out."], "values": {"plasma_frequency_eV": 4.0, "rms_fermi_velocity_1e5_m_per_s": 3.15, "resistivity_times_mean_free_path_1e-16_ohm_m2": 11.4, "lowest_plasma_frequency_eV": 3.59, "highest_plasma_frequency_eV": 4.38, "resistivity_times_mean_free_path_along_best_axis_1e-16_ohm_m2": 9.26, "resistivity_times_mean_free_path_along_worst_axis_1e-16_ohm_m2": 15.0}, "structure": {"cell": {"a": 8.762, "b": 3.965, "c": 8.009, "beta": 117.33}, "sites": [["Pd", "4i", 0.2487, 0, 0.3715], ["Pd", "4i", 0.2518, 0, 0.8774], ["Pd", "4i", 0.4999, 0, 0.752], ["Pt", "2a", 0, 0, 0], ["In", "2c", 0, 0, 0.5]], "relaxed_in": "r²SCAN", "starting_structure": "a calculated one from the Alexandria database"}, "ground_state": {"method": "r²SCAN", "program": "dft", "energy_above_hull_meV_per_atom": 8, "magnetic_order": "none"}, "notes_on_the_results": {"notes": ["The plasma frequency is 4.38 eV along b, 4.00 at 13° from c and 3.59 at 13° from the normal to the bc plane, with a root mean square of 4.00. On their own k-mesh, these sums have 0.95 states per eV and atom at the Fermi level.", "The resistivity times λ is 9.26 × 10⁻¹⁶ Ω m² along b, 11.4 along c and 15.0 normal to the bc plane, with a harmonic mean of 11.4."]}, "run_times": {"this_property": ["r²SCAN single point with band energies, 23 runs (8 atoms, 400 k-points): from 11 s (bands at 163 k-points) to 32 s (bands at 993 k-points) on 16 vCPUs, summing to 7.2 min.", "BoltzTraP2, band interpolation and Boltzmann transport, 3 runs (8 atoms, 9 bands): from 10 s (163 irreducible k-points) to 16 s (1,363 irreducible k-points) on 4 vCPUs (Intel Xeon), summing to 37 s.", "BoltzTraP2, band interpolation and Boltzmann transport, 2 runs (8 atoms, 9 bands): 45 s (3,727 irreducible k-points) and 5.6 min (10,918 irreducible k-points) on 32 vCPUs.", "Together these used 5.3 vCPU-hours."]}}